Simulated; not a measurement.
{"step": "SiHF3* → SiHF2* + F*", "face": "tetragonal MoSi₂(112)", "about": "Part of a network of reactions for the thermal atomic layer deposition of MoSi2 on itself. The slab was cut from the crystal at rev-vdW-DF2's lattice (a = 3.215, c = 7.867 Å), and is 8.3 Å thick, with its lowest 57% of atoms held and Si outermost. In rev-vdW-DF2 it had the lowest surface energy of 19 endings of 9 low-index faces that aren't polar, each in its smallest cell, at chemical potentials midway between those of the film's equilibria with its two neighbouring solids. In rev-vdW-DF2's tests of this slab with Cl, CO and an adatom, a finer k-mesh than the energies' moved an energy of adsorption by up to 0.02 eV (1.8%), a wider cell (where the site was the same) by 0.03 eV (2.3%), and more held layers by 0.09 eV (7.4%), where the percentages are of those energies' mean size. Its outer atoms shift off their symmetric places, in patterns that lie within 0.02 eV a cell of one another. The film is taken to be this form of the crystal, though it may grow in another, or be amorphous.", "method": "Plane-wave PAW DFT in our DFT code. rev-vdW-DF2 made the structures and vibrations, from starts that learned potentials proposed, and r²SCAN+rVV10, optB88-vdW and RPBE are single points on those structures. optB88-vdW is close kin to rev-vdW-DF2, so their agreement shows little, and RPBE has no dispersion, so it binds large fragments too weakly. A star marks what is adsorbed. Each fragment is alone in its cell on a clean face, where a film that grows is crowded and rough. Energies are electronic, with no zero-point energy unless they say so. The slab is Mo24Si60, with its lowest 48 atoms held, in a cell of 1.24 nm² by 27.5 Å, with a dipole correction. Its k-mesh is 2×2 shifted for structures and 3×3 for energies, which are extrapolated from a Gaussian smearing of 0.2 eV. Each energy had a search for lower electronic states. rev-vdW-DF2's also tested for a magnet, and the other methods have spin only where it found one. Wavenumbers are with the slab held still, so by the reduced mass the stretch of a bond to one of its atoms is too low, by up to about half where that atom is much the lighter. Reactants and products are each at their lowest found, and apart, from runs that aren't among those timed here. For a metal complex that any cycle doses, a whole silane, H2, O2, O3 and N2O, that is only among the forms in which it lands from the gas. Free molecules and solids were relaxed in rev-vdW-DF2 too, in cells and meshes of their own, and each method has one cutoff for them and the slab. Atoms count as bonded within 1.22 times the sum of their covalent radii plus 0.1 Å, and hollows of different stacking aren't told apart.", "search": "The learned potential PET-MAD began 18 scans and 40 guesses with the bonds half made, and refined the lowest, which it also tried at 24 other places. DFT tried 2 of the lowest paths, and a lower one may exist. Moves between sites and conformers are taken to be faster than the step. One calculator jumped between all these structures, which is the likely cause of any warning on its trajectory's energy.", "known_errors": ["Against 15 barriers of small molecules on Ru, Rh, Ir and NiAl, derived from measurements (three are those of functionals that match molecular beams, one of them RPBE), the mean absolute error was 0.41 eV (46% of the mean size) in rev-vdW-DF2, 0.50 (55%) in r²SCAN+rVV10, 0.35 (39%) in optB88-vdW and 0.16 (18%) in RPBE. On average rev-vdW-DF2 put the 7 from the gas 0.56 eV (77%) too low, the 5 splittings on the surface 0.29 eV (31%) too low and the 3 recombinations 0.28 eV (22%) too high. In rev-vdW-DF2, 29 differences between them of over 0.2 eV (0.87 on average) were 58% off, and 86% had the right sign. So rev-vdW-DF2 missed our pass mark (0.2 eV and 25%, with differences under 50% off and 85% right in sign). RPBE met it. Trends between faces are barely tested. No measured case had a halogen, a precursor or a large ligand, or was on Mo or a silicide.", "A random 162 steps were searched again on PET-MAD alone, about three times as hard and from another seed. In rev-vdW-DF2 its top was over 0.1 eV lower (about 14% of a typical barrier) in 24, and that much higher in 11. Only 10 of the lower ones were converged saddles that lead to the products, and those were at most 0.5 eV lower.", "As a test of the program alone, VASP made r²SCAN+rVV10 single points on the same structures for 1099 steps of smaller fragments without spin. Its barriers differed from our DFT code's by a mean 0.004 eV (0.6% of their mean size), and by at most 0.03."], "outcome": "The top is a saddle that was converged on DFT's forces, with a negative curvature along its mode. DFT relaxations from its two sides gave the structures before and after it. Those could stop at 0.05 eV/Å, so either may be a shelf and no true minimum.", "top_above_the_reactants_eV": {"rev-vdW-DF2": 0.8, "r²SCAN+rVV10": 0.83, "optB88-vdW": 0.84, "RPBE": 1.06, "range": "0.26 eV, 29% of their mean size (0.04 eV without RPBE)"}, "top_above_the_free_molecule_eV": {"rev-vdW-DF2": 0.56, "r²SCAN+rVV10": 0.56, "optB88-vdW": 0.55, "RPBE": 1.15, "range": "0.60 eV, 85% of their mean size (0.01 eV without RPBE)", "signs": "agree"}, "reaction_energy_eV": {"rev-vdW-DF2": -0.8, "r²SCAN+rVV10": -0.88, "optB88-vdW": -0.81, "RPBE": -0.79, "range": "0.09 eV, 11% of their mean size (0.08 eV without RPBE)", "signs": "agree"}, "rates": {"about": "By transition-state theory, at kT/h over the highest in free energy of the top and the two sides, with no tunnelling, diffusion or count of equivalent paths. Where two fragments meet, a constant is per site, and is to be multiplied by both coverages. The adsorbate's atoms vibrate harmonically on a rigid slab, with imaginary modes and those under 50 cm⁻¹ raised to that, which understates the entropy of what is loosely bound.", "°C": [200, 300, 400], "forward": {"rev-vdW-DF2_zero_point_change_to_the_top_eV": -0.04, "rev-vdW-DF2_prefactor_over_the_top_at_300_°C_per_s": "2.3e+11", "log10_rate_constant_per_s": {"rev-vdW-DF2": [3.3, 4.7, 5.7], "r²SCAN+rVV10": [3.0, 4.5, 5.5], "optB88-vdW": [2.8, 4.3, 5.4], "RPBE": [0.5, 2.4, 3.8], "range": [2.8, 2.3, 1.9], "range_without_RPBE": [0.5, 0.4, 0.3]}}, "backward": {"rev-vdW-DF2_zero_point_change_to_the_top_eV": -0.01, "rev-vdW-DF2_prefactor_over_the_top_at_300_°C_per_s": "1.6e+12", "log10_rate_constant_per_s": {"rev-vdW-DF2": [-4.6, -1.7, 0.4], "r²SCAN+rVV10": [-5.9, -2.7, -0.5], "optB88-vdW": [-5.2, -2.2, 0.0], "RPBE": [-7.3, -3.9, -1.5], "range": [2.7, 2.2, 1.9], "range_without_RPBE": [1.3, 1.0, 0.9]}}, "from_the_gas": {"about": "Of an ideal gas that is trapped at every collision, and then either leaves or takes this step, on 15 sites a nm².", "collisions_per_site_and_s_at_10_Pa": [8700.0, 7900.0, 7300.0], "log10_chance_per_collision": {"rev-vdW-DF2": [-9.8, -8.6, -7.7], "r²SCAN+rVV10": [-9.8, -8.6, -7.8], "optB88-vdW": [-9.7, -8.5, -7.7], "RPBE": [-16.0, -13.7, -12.1], "range": [6.3, 5.2, 4.4], "range_without_RPBE": [0.1, 0.1, 0.1]}}}, "in_rev-vdW-DF2": {"apart": {"SiHF3*": "no bond to the slab", "F*": "F to 1 Si", "SiHF2*": "Si to 1 Si"}, "along_the_path": {"before": {"eV_against_the_top_on_the_structures_mesh": -0.78, "parting_F1–Si2_Å": 1.59, "bonded": "no bond to the slab"}, "top": {"eV_against_the_top_on_the_structures_mesh": 0.0, "parting_F1–Si2_Å": 1.78, "bonded": "F to 1 Si; Si to 1 Si"}, "after": {"eV_against_the_top_on_the_structures_mesh": -0.83, "parting_F1–Si2_Å": 3.63, "bonded": "F to 1 Si; Si to 1 Si"}}, "at_the_top": {"bonds_to_the_slab_Å": {"F1–Si(s)": [1.94], "Si2–Si(s)": [2.75]}, "own_bonds_Å": {"F1–Si2": 1.78, "Si2–H3": 1.5, "Si2–F4": 1.6, "Si2–F5": 1.6}, "bader_charge_e": -0.38, "bader_charges_e": {"F1": -0.9, "Si2": 2.82, "H3": -0.6, "F4": -0.85, "F5": -0.85}, "work_function_eV": {"clean": 4.58, "with_it": 5.0}, "largest_move_of_a_slab_atom_Å": 0.19, "wavenumbers_cm-1": "126i 32 60 79 84 196 265 296 393 428 731 762 833 896 2050", "structure_Å": "F1 0.00 0.00 1.78; Si2 -1.75 -0.06 2.12; H3 -3.18 -0.27 1.72; F4 -1.74 1.30 2.97; F5 -1.54 -1.32 3.09; Si(s) 0.71 -0.09 -0.03; Si(s) -1.98 0.87 -0.46"}}, "notes": ["SiHF3* is taken as it lands from the gas, with no full bond from its Si to the slab. A form with one may be much lower, and may be the one in which it lands on another face."], "run_times": ["a search for a fragment's poses with the learned potential PET-MAD (89 atoms): 205 s on 16 vCPUs (AMD EPYC).", "a search for a step's saddles with the learned potential PET-MAD (89 atoms): 1,411 s on 16 vCPUs (AMD EPYC).", "rev-vdW-DF2 search for a saddle and its ends in our DFT code, with the learned potential PET-MAD choosing the steps (89 atoms): 415 s on 16 vCPUs (AMD EPYC).", "rev-vdW-DF2 relaxation of a slab in our DFT code (84 atoms): 23 s on 16 vCPUs (AMD EPYC).", "rev-vdW-DF2 single point on a slab in our DFT code, with a search for lower electronic states, 3 runs (84 to 89 atoms): 18 to 252 s each on 16 vCPUs (AMD EPYC).", "r²SCAN+rVV10 single point on a slab in our DFT code, with a search for lower electronic states, 2 runs (84 to 89 atoms): 104 to 123 s each on 16 vCPUs (AMD EPYC).", "optB88-vdW single point on a slab in our DFT code, with a search for lower electronic states, 2 runs (84 to 89 atoms): 34 to 35 s each on 16 vCPUs (AMD EPYC).", "RPBE single point on a slab in our DFT code, with a search for lower electronic states, 2 runs (84 to 89 atoms): 23 to 27 s each on 16 vCPUs (AMD EPYC).", "rev-vdW-DF2 force constants of an adsorbate by finite differences in our DFT code (89 atoms): 260 s on 16 vCPUs (AMD EPYC)."]}